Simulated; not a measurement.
{"formula": "BaB2Se6", "space_group": "Cmce", "property": "point defect", "of": {"defect": "O on Se's site", "site": ["Se", "8f", 0, 0.0993, 0.3634]}, "method": {"name": "HSE06 supercell at one k-point, with the atoms held where r²SCAN left them after a search in PBEsol, and corrected for its size", "program": "VASP 6.6.1, with our DFT code for the band gap and the permittivities, and pydefect 0.10.1 for the correction"}, "notes": ["An electron that might trap itself beside it wasn't sought. Only the nearest neighbours are listed, so longer bonds may be left out.", "The remaining notes are on the crystal's structure and ground state.", "The gap in r²SCAN is typically 20 to 30% too narrow, by our tests."], "caution": "Some of these results are doubtful; see the notes after them.", "values": {"host_band_gap_eV": 2.71, "stable_charges": null, "transition_levels": [{"charges": "0/-2", "above_valence_band_eV": null, "below_conduction_band_eV": null}]}, "structure": {"cell": {"a": 11.398, "b": 7.715, "c": 10.515}, "sites": [["Ba", "4a", 0, 0, 0], ["B", "8d", 0.3867, 0, 0], ["Se", "8f", 0, 0.0993, 0.3634], ["Se", "16g", 0.208, 0.1853, 0.5921]], "relaxed_in": "r²SCAN", "starting_structure": "a measured one from the Crystallography Open Database"}, "ground_state": {"method": "r²SCAN", "program": "our DFT code", "energy_above_hull_meV_per_atom": 4, "magnetic_order": "none"}, "notes_on_the_results": {"notes": ["Charges from +2 to −2 were calculated, in a supercell of 54 atoms whose images lie 10.5 Å apart. There, at one mean-value k-point, away from Γ, VASP relaxed 17 defect structures with PBEsol, and then, with r²SCAN, the best at each charge that the defect held. A relaxation stops, often at its first step in the second functional, once it is predicted to gain under 4 meV more in the first or 8 meV in the second, and that gain is counted. One that runs out of steps may have up to 50 meV left. The size correction (after Kumagai and Oba) uses a static permittivity taken as 10.9 to 18.0 by axis. In our DFT code's perturbation theory with r²SCAN a polar vibration is too near zero in frequency to fix the permittivity, and that vibration is taken as real and very soft. Of two sites it is on the one that is lowest at a charge of 0, by 1.20 eV in PBEsol. Its other charges were started only there, and on another site its levels may differ.", "VASP then ran HSE06 on four of the defect's structures and on the perfect cell, with the atoms held. Those are the states that were stable in r²SCAN or might become so, and the hybrid hasn't tested any other charge. The valence-band top is the perfect cell's highest level, moved by r²SCAN's step from its k-point to the true top, and the gap of 2.7 eV is HSE06's by our DFT code.", "The study in r²SCAN has these doubts. At a charge of +1 no opposite charge draws the hole, and the perfect crystal may trap one about as deeply, as it did in about half of our other such cases. So that charge's energy and levels aren't settled. At a charge of −2, but for the move of the conduction-band bottom to HSE06's, electrons are bound hardly more deeply than in the perfect crystal, if at all, and may lie on the host. So that charge isn't counted. Whether a charge more positive than 0 is stable isn't known, since that turns on an energy that this method can't give. Whether a charge more negative than 0 is stable isn't known, since that turns on an energy that this method can't give. The hybrid ran only on its structures, so a level beside a charge of +1 and −2 isn't settled here either.", "As the Fermi level rises through the gap, the defect's charge seems to go from 0 to −2. (0/−2) isn't settled, and came out 1.81 eV above the valence-band top and 0.90 eV below the conduction-band bottom. It takes more than one electron at once (negative U), and there the charge −1 lies 0.27 eV higher. No positive state was found to be stable in the gap (though the crossing (+1/0) lies only 0.07 eV inside the valence band).", "Counting from the valence-band top, the study from r²SCAN's energies, in the same gap, has (+1/0) at 0.09 eV; (0/−2) at 1.73 eV. That study's energy at a charge of +1 isn't plain r²SCAN's, whose self-interaction tends to spread a carrier. The trapped hole's energy is taken from its orbital, as calculated in the same structure without that carrier. Not all of that study's levels are settled.", "At a charge of 0, it has 2 B at 1.44 Å, where Se had 2 B at 2.08 Å, and lies 0.9 Å off the site. At a charge of −2, it has 2 B at 1.44 Å, where Se had 2 B at 2.08 Å, and lies 1.2 Å off the site, and one Se atom has moved 1.4 Å towards the defect's site.", "At a charge of −2 at least one starting structure didn't settle, or rearranged the whole cell, and is left out.", "HSE06 often makes so wide a gap too narrow, by a few tenths of an eV or, in the widest, by over 2 eV, so levels may lie further from one edge or both than is given, and one just inside the true gap may be missed."], "on_the_method": {"known_error": "This sort of defect wasn't checked systematically, but donors' levels deeper than 0.1 eV were 0.3 eV from measured ones on average, and anion vacancies' 0.5 eV."}}, "run_times": {"this_property": ["Our DFT code, r²SCAN single point, 2 runs (18 atoms): 11 s (24 k-points) and 25 s (96 k-points) on 4 vCPUs (AMD EPYC).", "Our DFT code, HSE06 single point with band energies (18 atoms, 24 k-points, bands at 3 k-points): 4.5 min on 16 vCPUs (AMD EPYC).", "Our DFT code, r²SCAN single point with band energies (18 atoms, 63 k-points, bands at 4 k-points): 19 s on 4 vCPUs (AMD EPYC).", "Our DFT code, r²SCAN DFPT Γ-point phonons, permittivity and Born charges with their ground state (18 atoms, 32 k-points, further k-points of its own for the field's response): 1.8 min on 16 vCPUs (AMD EPYC).", "Our DFT code, r²SCAN DFPT Γ-point phonons with their ground state (18 atoms, 144 k-points): 2.5 min on 16 vCPUs (AMD EPYC).", "pydefect, finite-size charge corrections, 33 runs: 2 to 4 s each on 4 vCPUs (Intel Xeon), summing to 91 s.", "Its runs, timed or not, include those on the perfect crystal, and the semilocal search for the defect's structures."]}}